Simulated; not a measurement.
{"formula": "Y4Al2S", "space_group": "C2/m", "property": "magnetic ordering temperature, exchange couplings and magnons", "method": {"name": "r²SCAN linear response, with a classical Monte Carlo", "program": "The DFT code and UppASD 6.0.2"}, "notes": ["The spins are turned slightly, with all the electrons free to relax, and the energy is mapped on E = −Σ J e·e over pairs of unit vectors, so a positive J favours parallel spins.", "The model leaves out anisotropy, which can hold a collinear order against a small gain.", "The Curie–Weiss temperature is much rougher than an ordering temperature, and can have the wrong sign where couplings compete.", "A coupling's neighbours are the number of such pairs that an atom of its first site has, on average.", "An element's sites are numbered as they come in the structure."], "caution": "Some of these results are doubtful; see the notes after them.", "values": {"neel_temperature_K": null, "mean_field_temperature_K": null, "curie_weiss_temperature_K": 59, "model_keeps_the_order": false, "magnon_bandwidth_meV": null, "mean_spins_with_what_they_induce_μB": {"Y1": 0.32, "Y2": 0.3}, "chief_couplings": [{"pair": "Y2–Y2", "distance_Å": 3.64, "neighbours": 2, "spins": "parallel", "J_meV": 6.59}, {"pair": "Y2–Y2", "distance_Å": 3.69, "neighbours": 1, "spins": "opposed", "J_meV": -3.38}, {"pair": "Y1–Y1", "distance_Å": 3.75, "neighbours": 2, "spins": "parallel", "J_meV": 4.1}, {"pair": "Y1–Y1", "distance_Å": 3.93, "neighbours": 2, "spins": "parallel", "J_meV": 1.76}, {"pair": "Y1–Y2", "distance_Å": 3.76, "neighbours": 2, "spins": "parallel", "J_meV": 2.26}, {"pair": "Y1–Y2", "distance_Å": 3.93, "neighbours": 1, "spins": "parallel", "J_meV": 4.03}, {"pair": "Y1–Y2", "distance_Å": 3.93, "neighbours": 2, "spins": "opposed", "J_meV": -0.37}]}, "structure": {"cell": {"a": 12.761, "b": 3.927, "c": 8.752, "beta": 125.4}, "sites": [["Y", "4i", 0.0967, 0, 0.3737], ["Y", "4i", 0.331, 0, 0.9221], ["Al", "4i", 0.3874, 0, 0.3302], ["S", "2a", 0, 0, 0]], "relaxed_in": "r²SCAN", "starting_structure": "a calculated one from the Alexandria database"}, "ground_state": {"method": "r²SCAN", "program": "dft", "energy_above_hull_meV_per_atom": 24, "magnetic_order": "antiferromagnetic"}, "notes_on_the_results": {"notes": ["No d or f shell in it has a moment of over 0.25 μB, so the model takes the atoms with the largest moments for its spins. Such moments needn't act as rigid spins, so its temperatures may be far off.", "In this calculation it is a metal.", "All of one atom's couplings add up to: Y1 +23.5, Y2 +33.1 meV. In such a sum each counts as positive where it favours this order. The model fades them out between 12 and 24 Å, and each sum is of the faded ones, though the chief couplings are given whole. In the model, parallel spins lie 6.6 meV per spin above this order, with the structure held.", "Cooled in UppASD, the model ends in a spiral or canted state, 0.10 meV per spin below this order. That gain is 0.7% of the cooled state's energy. In that state the Y1–Y2 pairs at 3.76 Å that are parallel in this order have a mean cosine of +0.85, and the Y2–Y2 pairs at 7.51 Å that are opposed in this order have a mean cosine of −0.33.", "In a classical Monte Carlo (UppASD) the cooled state orders at 84 K, against 122 K in mean field. Since that state isn't the collinear order that was calculated, neither of its temperatures is given as a value. Couplings from small turns may not hold so far from the calculated order, so they suggest only that turning some spins would lower it. Moments this small change their size as they turn, which the model leaves out, so the temperatures may be wrong by a factor of two or more.", "The response is on a k-mesh of 270 points, with a smearing of 0.1 eV.", "A metal's distant couplings converge slowly. In our test on 142 metals of up to 16 atoms, by the force theorem, a k-mesh 1.5 times as fine, with the couplings faded out by 36 Å, changed the mean-field temperature by a median 1%. It changed those stiffnesses and magnon speeds that we would give as values by a median 3%, and one in ten by over 14%, and it reversed the order's stability against small turns in 9 of the metals.", "The remaining notes are on the crystal's structure and ground state.", "Only some starts reach its moments, and DFT often gives such a metal moments that the real one lacks, so this one's may not be real."]}, "run_times": {"this_property": ["r²SCAN single point (14 atoms, 48 k-points, spin-polarised, light settings): 18 s on 4 vCPUs (AMD EPYC).", "r²SCAN single point with exchange couplings (14 atoms, 270 k-points, spin-polarised): 24 min on 60 vCPUs (Intel Xeon).", "UppASD, classical Heisenberg Monte Carlo temperature scan with the model's ground state (8 spins and 5,210 couplings per cell, supercells of some thousands of spins): 8.2 min on 4 vCPUs (AMD EPYC).", "Together these used 24 vCPU-hours."]}}